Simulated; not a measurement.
{"formula": "MgPd6Zn", "space_group": "P4/mmm", "property": "orbital make-up of the electronic states", "method": {"name": "r²SCAN, with Löwdin's projections of the states", "program": "our DFT code", "known_error": "In our tests on 61 crystals, our DFT code and VASP agreed within 0.05 eV on a centre and 1 point on a share nine times in ten, but another choice of orbitals often changes a share by 10 to 60% of itself, and typically moves a centre by 0.1 eV, or by 0.3 for an early metal's d and 0.7 for a metal's p."}, "notes": ["Our DFT code projects the states on free atoms' orbitals, made orthogonal by Löwdin's method, and our own script averages over energy, so counts and shares are approximate.", "A shell's centre is the mean energy of the middle 80% of its filled states, over all its element's atoms, and its marks are the means around their 10% and 90% points. Its count includes its share of the bonds, so a formally empty shell has one too.", "In our tests against measurement (in arXiv:1505.05245 and arXiv:2007.11150), r²SCAN put the d states of Zn and Cd 1.6 to 3.2 eV too high.", "Energies are from the Fermi level, and states are counted down to −12 eV, or −17 for Zn 3d. A shell may have gaps between its marks, so its centre is a mean and needn't be a level. Weight in a distant band can pull a mark far out, and the centre too.", "Densities of states are of both spins, and are converged to about 5%, except beside narrow peaks and in dips. Those at the Fermi level are averaged over about 0.1 eV, so beside a steep edge they take in its tail.", "The rest of the states lies in shells that aren't named, such as most elements' outer s, or in no orbital, as between the atoms. Most metals' empty p shells aren't projected on, so their neighbours' counts and shares take in part of that weight."], "values": {"filled_shells": {"Pd 4d": {"electrons_per_atom": 9.4, "centre_eV": -2.6, "lower_mark_eV": -4.4, "upper_mark_eV": -0.8}, "Zn 3d": {"electrons_per_atom": 10.0, "centre_eV": -6.96, "lower_mark_eV": -7.0, "upper_mark_eV": -6.4}}, "states_at_the_fermi_level_per_eV_per_atom": 1.0, "mean_states_per_eV_per_atom_in_ranges_from_the_fermi_level": {"−1.5 to 0 eV": 1.35, "−0.3 to 0 eV": 1.08, "0 to 0.3 eV": 0.69, "0 to 1.5 eV": 0.31}, "shares_at_the_fermi_level_percent": {"Pd 4d": 81, "the rest": 18}, "states_at_the_fermi_level_per_eV_per_atom_of_its_element": {"Pd 4d": 1.09, "Zn 3d": 0.012}}, "structure": {"cell": {"a": 5.496, "c": 3.932}, "sites": [["Mg", "1a", 0, 0, 0], ["Pd", "2f", 0, 0.5, 0], ["Pd", "4k", 0.2536, 0.2536, 0.5], ["Zn", "1c", 0.5, 0.5, 0]], "relaxed_in": "r²SCAN", "starting_structure": "a calculated one from the Alexandria database"}, "ground_state": {"method": "r²SCAN", "program": "our DFT code", "energy_above_hull_meV_per_atom": 35, "magnetic_order": "none"}, "notes_on_the_results": {"notes": ["Within 1.5 eV of the Fermi level the density of states, per eV and atom and averaged over about 0.1 eV, is highest (2.56) at −1.45 eV. It stays above half of that from −2.08 to −0.83 eV, which reaches beyond those 1.5 eV. Within 1.5 eV of the Fermi level it is lowest (0.15) at the upper end of that range."]}, "run_times": {"this_property": ["Our DFT code, r²SCAN single point with density of states (8 atoms, 441 k-points, 2,448-point k-mesh for the density of states): 14 s on 16 vCPUs (AMD EPYC)."]}}